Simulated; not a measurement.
{"formula": "Sr4PdO6", "space_group": "R-3c", "property": "refractive index and optical absorption", "method": {"name": "r²SCAN by independent particles, moved to HSE06's gap, without excitons, local fields, phonons or spin–orbit coupling", "program": "dft", "known_error": "In our tests on 54 crystals with direct gaps over 1.2 eV, it missed the refractive index measured below the gap by 3% on average, while Abbe numbers were about a quarter too high, and absorption near the edge was often only half the measured."}, "notes": ["If this gap lies between the filled and the empty d levels of Pd, excitations within that shell can absorb light far below it.", "The onsets share the error of HSE06's gap. We have no test on such crystals, and in our tests on nine compounds of Pd, Pt or Ir without moments, none an oxide, fluoride or chloride, HSE06 missed the measured gap by 0.3 eV on average, either way.", "The remaining notes are on the crystal's structure and ground state.", "In our tests on compounds of Rh, Ir, Pd, Pt or Au with oxygen or a halogen, the gap in r²SCAN was typically 30 to 50% narrower than HSE06's, which may itself be too wide."], "structure": {"cell": {"a": 9.725, "c": 11.901}, "sites": [["Sr", "6a", 0, 0, 0.25], ["Sr", "18e", 0.3696, 0, 0.25], ["Pd", "6b", 0, 0, 0], ["O", "36f", 0.0271, 0.1848, 0.4004]], "relaxed_in": "r²SCAN", "starting_structure": "a calculated one from the Materials Project"}, "values": {"refractive_index_at_long_wavelengths": 2.11, "electronic_permittivity": 4.44, "refractive_index_at_589_nm": 2.2, "refractive_index_at_589_nm_by_polarisation": {"across c": 2.19, "along c": 2.22}, "birefringence_at_long_wavelengths": 0.026, "birefringence_at_589_nm": 0.028, "abbe_number": 16, "onset_of_direct_absorption_at_1_per_μm_eV": 3.62, "onset_above_band_gap_eV": 0.29, "onset_of_direct_absorption_at_10_per_μm_eV": 3.89, "direct_absorption_at_589_nm_per_μm": 0, "efficiency_of_an_ideal_solar_cell_0.5_μm_thick_by_direct_absorption_percent": 0.9}, "ground_state": {"method": "r²SCAN", "program": "dft", "energy_above_hull_meV_per_atom": 0, "magnetic_order": "none"}, "notes_on_the_results": {"notes": ["Every transition is moved up by 1.31 eV, which makes the least direct gap 3.32 eV, as in HSE06. That is also its band gap.", "The transition across r²SCAN's least direct gap, at Γ, is forbidden or nearly so: its Kane energy 2|p|²/m is under 0.01 eV. The first transition at that point whose mean Kane energy is 1 eV or more lies 1.27 eV higher.", "The polarisations' onsets lie close together: their spread, from where one reaches 1 per μm to where all do, is 0.03 eV.", "Up to 10 eV, the mean ε₂, smoothed, has peaks of 6.6 at 4.7 eV, 7.7 at 6.3 eV and 1.9 at 7.6 eV."]}, "run_times": {"this_property": ["HSE06 single point (22 atoms, 32 k-points): 34 s on 16 vCPUs (AMD EPYC).", "r²SCAN single point with independent-particle optics, 2 runs (22 atoms, 54 k-points): 17 s (1 k-point for the optics, 82 empty bands) and 16 min (119 empty bands) on 4 vCPUs (AMD EPYC).", "Together these used 75 vCPU-minutes."]}}